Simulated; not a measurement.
{"formula": "C26H18Cl6N2O2", "space_group": "P-1", "property": "relaxed structure and formation energy", "method": {"name": "r²SCAN+rVV10", "program": "dft", "known_error": "On molecular and organic crystals with hydrogen in our tests, none with a Hubbard U, it put 14 formation energies 0.1 eV per atom below their measured enthalpies, and made volumes 5% too small, on average. Its competing phases and elements may have used any of our builds. Put on one zero, their energies agreed within 0.13 meV per atom in nine of ten, but about one magnetic run in fifty ended in another state."}, "notes": ["The hull is built from a list of measured and predicted phases of these elements, in the same method. Most of those were relaxed by a learned potential and then loosely by DFT, which in a few left the potential's cell as it was.", "The formation energy leaves out zero-point energy, which matters with so much hydrogen.", "The cohesive energy is relative to free atoms, and not to free molecules.", "An organic compound can lie far above the hull and still keep, since its bonds change only over high barriers.", "The groups are judged by their atoms' distances, and leave out bonds to metals.", "A label such as C1 counts that element's sites, in the structure's order.", "The formation energy is relative to graphite, H₂ molecules, O₂ molecules, N₂ molecules and Cl₂ molecules.", "Our list of phases has no other structure of this formula, so none was compared.", "In a crystal of molecules, the gap in r²SCAN+rVV10 was typically 35 to 45% narrower than by G₀W₀ in our tests."], "structure": {"cell": {"a": 5.529, "b": 10.137, "c": 11.918, "alpha": 71.2, "beta": 91.25, "gamma": 82.15}, "sites": [["C", "2i", 0.0135, 0.1579, 0.379], ["C", "2i", 0.0263, 0.5685, 0.6138], ["C", "2i", 0.0501, 0.3741, 0.9756], ["C", "2i", 0.1361, 0.6086, 0.9527], ["C", "2i", 0.1617, 0.382, 0.326], ["C", "2i", 0.1727, 0.7925, 0.5617], ["C", "2i", 0.1813, 0.2436, 0.324], ["C", "2i", 0.1895, 0.4821, 0.9277], ["C", "2i", 0.1904, 0.6559, 0.5572], ["C", "2i", 0.3175, 0.0659, 0.8131], ["C", "2i", 0.3266, 0.4748, 0.264], ["C", "2i", 0.3614, 0.6091, 0.2536], ["C", "2i", 0.3825, 0.4633, 0.8524], ["H", "2i", 0.0274, 0.0519, 0.375], ["H", "2i", 0.0465, 0.4608, 0.6134], ["H", "2i", 0.0867, 0.277, 0.955], ["H", "2i", 0.2411, 0.6931, 0.9154], ["H", "2i", 0.2655, 0.6803, 0.2939], ["H", "2i", 0.3042, 0.8598, 0.52], ["H", "2i", 0.3256, 0.2047, 0.2777], ["H", "2i", 0.3362, 0.6163, 0.5116], ["H", "2i", 0.3637, 0.1506, 0.8436], ["O", "2i", 0.491, 0.4286, 0.1956], ["N", "2i", 0.4553, 0.3531, 0.8202], ["Cl", "2i", 0.0068, 0.0483, 0.8353], ["Cl", "2i", 0.3694, 0.1147, 0.6594], ["Cl", "2i", 0.5063, 0.9061, 0.8951]], "relaxed_in": "r²SCAN+rVV10", "before_relaxation": {"source": "a measured one from the Crystallography Open Database", "space_group": "P-1", "cell": {"a": 5.683, "b": 10.372, "c": 12.138, "alpha": 70.26, "beta": 89.3, "gamma": 82.45}, "sites": [["C", "2i", 0.014, 0.168, 0.3793], ["C", "2i", 0.0299, 0.5646, 0.6181], ["C", "2i", 0.0508, 0.3749, 0.981], ["C", "2i", 0.1344, 0.6061, 0.9494], ["C", "2i", 0.1577, 0.388, 0.323], ["C", "2i", 0.1717, 0.7845, 0.5621], ["C", "2i", 0.1759, 0.253, 0.3237], ["C", "2i", 0.1888, 0.4805, 0.9299], ["C", "2i", 0.1899, 0.6511, 0.5612], ["C", "2i", 0.3067, 0.0699, 0.8118], ["C", "2i", 0.3236, 0.4813, 0.26], ["C", "2i", 0.3609, 0.6108, 0.2474], ["C", "2i", 0.3832, 0.46, 0.8556], ["H", "2i", 0.0283, 0.0763, 0.3779], ["H", "2i", 0.0464, 0.4725, 0.6176], ["H", "2i", 0.0851, 0.2893, 0.9676], ["H", "2i", 0.2257, 0.679, 0.9143], ["H", "2i", 0.2718, 0.6684, 0.2839], ["H", "2i", 0.2841, 0.8433, 0.5234], ["H", "2i", 0.3028, 0.2189, 0.285], ["H", "2i", 0.3149, 0.6184, 0.5206], ["H", "2i", 0.3463, 0.1437, 0.8415], ["O", "2i", 0.4894, 0.4337, 0.1935], ["N", "2i", 0.4529, 0.3513, 0.826], ["Cl", "2i", 0.0078, 0.0499, 0.8355], ["Cl", "2i", 0.3597, 0.1182, 0.6617], ["Cl", "2i", 0.4815, 0.9139, 0.889]]}}, "values": {"formation_energy_eV_per_atom": -0.099, "energy_above_hull_meV_per_atom": 297, "cohesive_energy_eV_per_atom": 5.02, "band_gap_eV": 2.16, "gap_is_direct": false, "least_direct_gap_eV": 2.18, "density_g_per_cm3": 1.6, "volume_Å3_per_atom": 11.57, "magnetic_order": "none", "covalent_groups_of_non_metals_per_formula_unit": {"C24H16N2O2": 1, "CHCl3": 2}, "dimensions_of_bonding": 0, "is_polar": false, "nearest_neighbours_Å": {"C–H": 1.08, "C–N": 1.31, "C–O": 1.36, "C–C": 1.37, "C–Cl": 1.77}, "neighbours": {"C1, C2, C3, C4, C6, C7 and C9": "1 H at 1.08 Å and 2 C at 1.38 to 1.40 Å (C–C–C 120°)", "C5 and C8": "3 C at 1.40 to 1.44 Å", "C10": "1 H at 1.09 Å and 3 Cl (2 at 1.77 and 1 at 1.78 Å)", "C11": "2 C at 1.37 and 1.44 Å and 1 O at 1.37 Å", "C12": "1 H at 1.08 Å, 1 C at 1.37 Å and 1 N at 1.37 Å (C–C–N 110°)", "C13": "1 N at 1.31 Å, 1 O at 1.36 Å and 1 C at 1.44 Å", "H1, H2, H3, H4, H5, H6, H7, H8 and H9": "1 C at 1.08 to 1.09 Å", "O": "2 C at 1.36 and 1.37 Å (106° apart)", "N": "2 C at 1.31 and 1.37 Å (105° apart)", "Cl1, Cl2 and Cl3": "1 C at 1.77 to 1.78 Å"}, "lowest_mixture_of_other_formulas": [{"formula": "C", "share_of_atoms": 0.472}, {"formula": "(H3O)Cl", "space_group": "R3m", "share_of_atoms": 0.185, "formation_energy_eV_per_atom": -0.969, "structure_is_from": "the Materials Project"}, {"formula": "NH4(HCl)3Cl", "space_group": "R3c", "share_of_atoms": 0.148, "formation_energy_eV_per_atom": -0.674, "structure_is_by_analogy": true}, {"formula": "NH4Cl", "space_group": "P-43m", "share_of_atoms": 0.148, "formation_energy_eV_per_atom": -0.706, "structure_is_from": "the Materials Project"}, {"formula": "CH4", "space_group": "I-43m", "share_of_atoms": 0.046, "formation_energy_eV_per_atom": -0.258, "structure_is_from": "the Materials Project"}], "energy_above_that_mixture_meV_per_atom": 297}, "measured": ["Measured at 180 K: a = 5.683 Å, b = 10.372 Å, c = 12.138 Å, α = 70.26°, β = 89.30° and γ = 82.45° (Yan et al., Physical chemistry chemical physics : PCCP, 2013; COD 7211310). The relaxed volume is 6.3% smaller. In the measured cell, the relaxed fractional coordinates put every atom but H within 0.16 Å of its measured place, and every H within 0.27 Å. A measured place of H is often rough, above all where it was found with X-rays, which hardly see H and put it too near the atom that it is bonded to."], "notes_on_the_results": {"notes": ["DFT reaches this structure both by itself and after a learned potential has taken the relaxation's first steps. No distortion of lower symmetry was looked for, except any that an order of spins or orbitals brings, so the crystal may be unstable against one.", "Its volume ends 6% smaller than in the measured structure from which it began. The calculation leaves out thermal and zero-point expansion.", "The strongest bonds, judged by their lengths, form separate C₂₄H₁₆O₂N₂ and CHCl₃ groups, and the shortest contact between those is H–N at 2.11 Å. Between atoms other than H it is C–N at 3.13 Å.", "No moments survive from a start with parallel spins.", "The band gap is indirect, from the zone-boundary point k = (0, 0, 0.5) to a point near k = (0.23, −0.13, 0.18). The least direct gap lies at the zone-boundary point k = (0, 0, 0.5). Here k is in the reciprocal axes of the conventional cell."]}, "run_times": {"relaxation_and_ground_state": ["The learned potential PET-MAD, first guess at the structure, which DFT may not use (54 atoms): 37 s on 4 vCPUs (AMD EPYC).", "r²SCAN+rVV10 single point, 2 runs (54 atoms, 16 k-points, spin-polarised): 13 to 16 s each on 16 vCPUs (AMD EPYC).", "r²SCAN+rVV10 relaxation, 4 runs (54 atoms): from 10 s (20 k-points, 2 steps) to 38 s (16 k-points, 13 steps) on 16 vCPUs (AMD EPYC), summing to 95 s.", "r²SCAN+rVV10 single point with band energies, 3 runs (54 atoms, 20 k-points): from 12 s (bands at 15 k-points) to 28 s (bands at 87 k-points) on 16 vCPUs, summing to 60 s.", "Together these used 52 vCPU-minutes."]}}